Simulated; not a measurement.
{"formula": "BaAg2GeSe2S2", "space_group": "C2", "property": "second-order optical susceptibility", "method": {"name": "r²SCAN perturbation theory to third order, for the electrons at low frequency with the ions held, on the structure from r²SCAN+rVV10", "program": "The DFT code, with our own scripts for the figures over directions", "known_error": "In our tests on CdTe, ZnGeP₂, GaAs and ZnO, whose gaps in r²SCAN are under 1.5 eV, the largest entries were 1.2, 1.2, 1.35 and 3.2 times those measured with infrared light (ZnO's by Zu et al., arXiv:2304.14532), and a smaller entry was far rougher."}, "notes": ["The response has local fields but no excitons, and keeps r²SCAN's own gap, which is about 0.8 eV on its k-mesh, though a mesh can miss the band edges.", "d is half of χ⁽²⁾, in Voigt's notation with x along a, y along b and z normal to both. Symmetry, and Kleinman's at low frequency, gives the entries that aren't listed, and all change sign in the inverted crystal.", "A powder's d is Kurtz and Perry's root mean square over orientations, which ignores phase matching. The largest d is a size, without its sign.", "Miller's ratio is the powder's d over the cube of the mean linear susceptibility.", "The remaining notes are on the crystal's structure and ground state.", "r²SCAN+rVV10 puts Cu's and Ag's filled d levels too high, so such a compound's gap is typically 0.6 to 1.1 eV too narrow, and can close."], "values": {"powder_d_pm_per_V": 11.7, "largest_d_with_pump_and_harmonic_polarised_alike_pm_per_V": 16.4, "light_polarised_for_that_d": "at θ = 34° from z and φ = 90° from x", "d_pm_per_V": {"d23": 14.7, "d16": -12.6, "d22": -3.22, "d14": -0.14}, "refractive_indices_for_light_polarised": {"at θ = 50° from z and φ = 0° from x": 2.434, "along b": 2.583, "along c": 2.658}, "miller_ratio_pm_per_V": 0.068}, "structure": {"cell": {"a": 10.651, "b": 7.109, "c": 6.9, "beta": 130.51}, "sites": [["Ag", "4c", 0.1905, 0, 0.1749], ["Ba", "2a", 0, 0.4958, 0], ["Ge", "2b", 0, 0.0167, 0.5], ["Se", "4c", 0.1592, 0.8143, 0.4641], ["S", "4c", 0.16, 0.1948, 0.8474]], "relaxed_in": "r²SCAN+rVV10", "starting_structure": "a calculated one from the Open Quantum Materials Database"}, "ground_state": {"method": "r²SCAN+rVV10", "program": "dft", "energy_above_hull_meV_per_atom": 4, "magnetic_order": "none"}, "run_times": {"this_property": ["r²SCAN DFPT Raman tensors and χ⁽²⁾ with their ground state (8 atoms, 4×4×4 k-mesh, 648-point k-mesh for the density and further k-points of its own for the field's response): 13 min on 16 vCPUs (AMD EPYC)."]}}